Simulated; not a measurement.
{"material": "amorphous SiO₂/largely crystalline HfO₂ with an oxide layer of 75% Gd and 25% V", "family": "dipole layers between amorphous silica and largely crystalline hafnia", "design": {"dopant": "V", "codopant": "Gd", "share": 75}, "added_cations_1e14_per_cm2": {"Gd": 5.44, "V": 1.81}, "method": "Learned potentials made this structure. NEP89 quenched the two films, and PET-MAD relaxed them, and then, with every mass set to 25 u, melted the middle of the stack at 5000 K, held it at 3200 K for 4.5 ps, cooled it to 1400 K in 9 ps and then to 100 K, and relaxed it. r²SCAN in VASP at 420 eV (PAW, Γ point, dipole correction) then relaxed it for up to 12 steps, towards 0.12 eV/Å. Atoms tagged 0 stayed where the potentials put them, and those tagged 2 moved as one body. A threshold shift is the vacuum step of a blank, which is the same stack with a layer of HfO₂, less this stack's. The learned potential is poor for open 4f shells, so it melted Y in place of Gd, and only the DFT relaxation tells the two apart. There Gd is trivalent, with its 4f electrons held in the core, so their levels are left out of the gap. Our DFT code has no PAW file of Eu, Gd or Yb with 4f in the core, so VASP calculated these cells. The undoped ones are our DFT code's.", "check_against_measurements": "This method missed its check: for six elements, differences between mean shifts were 0.32 V off, where 0.25 was allowed and predicting no change gives 0.44. That supports a large change's direction, and not its size. The other quantities are unchecked. Measured with Gd alone, in other stacks: about −0.35 V from a cap of unknown dose, though +0.11 V without the gate's silicon overlayer (Caraveo-Frescas et al., Applied Physics Letters, 2012). No measured shift was compared for V.", "limits": "There is no silicon channel, gate metal or fixed charge, and the layer was put at the interface by hand. The potentials have no explicit long-range electrostatics. PET-MAD's energies favour large dipoles more than r²SCAN's do, so it probably exaggerates differences between layers. The slab's free faces can set its gap. The melt's height is fixed by an assumed volume for each oxide, which the added thickness mostly repeats.", "note": "This is one small glass. Its step scatters from glass to glass by 0.6 to 1.2 V, depending on the layer, so only the mean of many is a prediction. A state's shares are of its weight inside VASP's PAW spheres, and another division would give other shares.", "zero_of_the_shifts": "The blank only adds HfO₂ to HfO₂, which should shift nothing, yet its vacuum step lies 0.26 ± 0.05 V from that of the stack with no layer, for an unknown cause. So the zero of these shifts is unsure by about that much, and those from the blank were mostly more negative than the measured ones.", "threshold_shift_of_all_cells_V": {"mean": -0.349, "standard_error": 0.066, "cells": 128, "mean_from_the_stack_with_no_layer": -0.084}, "r2SCAN": {"vacuum_step_hafnia_less_silica_eV": -0.011, "slab_gap_eV": 1.222, "highest_filled_state_shares": {"Si": 0.0, "O": 0.94, "Hf": 0.06, "Gd": 0.0, "V": 0.0}, "lowest_empty_state_shares": {"Si": 0.0, "O": 0.14, "Hf": 0.05, "Gd": 0.01, "V": 0.8}, "threshold_shift_V": -1.533, "largest_force_left_eV_per_angstrom": 0.239, "dopants": {"Gd": {"effective_coordination_number": 5.3, "oxygen_bond_angstrom": 2.273, "share_of_its_oxygens_on_Si": 0.3, "share_of_its_oxygens_on_Hf": 0.59}, "V": {"effective_coordination_number": 4.1, "oxygen_bond_angstrom": 1.743, "share_of_its_oxygens_on_Si": 0.11, "share_of_its_oxygens_on_Hf": 0.56}}, "Si_O_Si_bridges": 44, "oxygens_on_one_Si": 8, "O_O_bonds": 0}, "structure_from_the_learned_potentials": {"cell_angstrom": [10.5, 10.5, 29.0], "elements": "Si O Si Si Si O O O O Si O O Si O O O O O Si O O Si O O Si Si O Si O Si O O O O Si O O Si O Si O O O Si Si O Si Si Si O Si O O O Si O O O O O O O O Si O O O O O Si O O Hf O Hf O O O O O O Hf O O O Hf Hf O Hf O O Hf Hf Hf O O Hf O Hf O O Hf Hf Hf O Hf O O O Hf O O Hf Hf Hf O O O O O O Hf O O Hf O O O O O O O O O O Hf O O Hf Hf O O O O Gd O O O Gd Gd O O O O O Gd Gd O O O O Gd O V V O", "tags": "0000100111000100000111001101100111011011100001101100001110011011110010002212121222122121222221112111211221222211221221211221112222211111121111111111111111111111111111", "positions_angstrom": [[8.664, 9.329, 6.015], [10.185, 8.838, 5.954], [7.684, 6.596, 5.868], [7.259, 2.282, 8.294], [7.526, 7.558, 11.516], [2.057, 10.131, 5.936], [5.978, 1.662, 7.5], [2.536, 5.331, 10.472], [1.133, 2.866, 17.797], [2.866, 2.424, 8.798], [9.453, 3.037, 5.022], [3.985, 9.291, 7.412], [4.941, 5.082, 6.041], [9.855, 10.136, 9.22], [10.035, 4.465, 7.27], [1.264, 8.725, 8.0], [8.048, 9.364, 7.535], [1.68, 3.224, 8.068], [7.469, 8.053, 8.335], [3.96, 9.603, 12.348], [3.701, 7.477, 9.653], [10.493, 7.643, 11.841], [6.226, 5.941, 5.525], [8.746, 0.332, 5.405], [5.301, 4.388, 8.958], [3.845, 6.23, 10.733], [8.416, 2.32, 7.179], [9.13, 0.67, 10.212], [4.245, 3.187, 8.988], [5.539, 1.998, 5.955], [4.389, 0.881, 5.684], [0.33, 6.072, 11.985], [0.284, 7.914, 10.265], [7.949, 1.492, 9.51], [3.386, 0.126, 6.726], [2.464, 2.098, 10.32], [0.277, 4.711, 9.707], [2.026, 5.938, 5.889], [8.392, 0.0, 11.474], [5.232, 9.842, 11.395], [6.781, 3.721, 8.896], [6.88, 1.986, 5.032], [7.811, 8.13, 5.267], [4.512, 8.522, 8.713], [0.859, 4.606, 8.184], [10.415, 1.542, 10.836], [1.521, 1.028, 11.012], [1.22, 8.806, 6.378], [1.093, 4.961, 11.092], [5.133, 5.342, 10.251], [9.922, 4.499, 5.642], [8.8, 5.603, 5.246], [1.813, 5.718, 7.49], [5.887, 7.891, 8.194], [7.452, 0.858, 12.509], [1.309, 3.811, 12.212], [7.099, 6.145, 12.14], [4.932, 5.23, 7.645], [3.539, 5.602, 5.423], [1.706, 10.11, 10.265], [1.782, 1.036, 12.599], [0.9, 5.006, 5.125], [4.967, 9.712, 9.812], [0.673, 9.2, 9.403], [7.793, 7.857, 9.916], [8.95, 7.937, 12.221], [4.967, 3.49, 5.731], [1.839, 7.519, 5.636], [8.961, 8.553, 19.242], [8.409, 1.913, 5.608], [7.998, 6.759, 7.483], [3.024, 1.074, 7.969], [6.262, 5.25, 22.453], [7.374, 3.5, 22.162], [9.86, 6.862, 19.914], [10.095, 10.498, 21.965], [6.79, 2.433, 15.132], [7.705, 1.751, 23.976], [6.211, 4.002, 17.868], [4.896, 1.747, 23.928], [10.094, 3.493, 21.96], [3.598, 10.497, 23.551], [2.388, 0.663, 15.632], [2.126, 10.496, 22.159], [7.376, 0.002, 22.163], [5.008, 10.415, 19.64], [1.011, 1.747, 22.442], [6.743, 5.171, 15.521], [1.012, 8.747, 22.444], [2.454, 8.748, 23.974], [2.453, 1.75, 23.968], [8.85, 3.497, 23.549], [1.012, 5.246, 22.443], [3.539, 9.805, 16.447], [3.446, 0.396, 18.276], [8.528, 5.647, 19.158], [6.263, 8.751, 22.451], [3.581, 3.213, 18.872], [5.399, 3.625, 15.924], [0.978, 8.48, 12.777], [4.846, 0.0, 21.968], [1.535, 9.966, 13.927], [7.677, 5.569, 17.367], [8.85, 10.5, 23.551], [7.707, 5.248, 23.978], [6.426, 0.589, 15.866], [10.148, 1.748, 23.921], [4.897, 5.249, 23.927], [2.124, 6.997, 22.161], [6.26, 1.75, 22.452], [5.913, 1.692, 20.197], [6.294, 7.077, 18.07], [3.599, 6.996, 23.553], [3.596, 3.497, 23.551], [5.18, 7.066, 19.812], [10.093, 6.996, 21.961], [4.896, 8.747, 23.924], [6.068, 10.204, 17.904], [2.453, 5.247, 23.973], [9.295, 4.362, 13.96], [6.283, 8.817, 20.195], [8.852, 6.998, 23.552], [7.706, 8.754, 23.978], [0.141, 9.53, 15.473], [5.332, 3.51, 19.647], [0.995, 3.203, 14.846], [4.845, 6.998, 21.968], [10.148, 5.246, 23.918], [4.845, 3.498, 21.969], [2.125, 3.499, 22.156], [10.148, 8.743, 23.92], [3.856, 8.727, 19.8], [0.999, 5.811, 15.059], [0.866, 8.482, 20.332], [8.148, 10.067, 16.425], [7.573, 8.702, 17.971], [8.592, 7.344, 16.752], [7.374, 7.001, 22.168], [2.775, 2.136, 17.18], [2.211, 7.867, 19.12], [9.492, 4.685, 16.674], [0.787, 5.387, 20.422], [3.439, 6.226, 19.129], [0.699, 6.632, 18.246], [7.044, 4.363, 13.402], [4.857, 4.068, 13.936], [2.193, 8.56, 17.276], [7.541, 0.147, 14.008], [10.242, 2.429, 13.077], [1.779, 4.626, 18.777], [3.332, 3.866, 16.125], [9.484, 1.665, 15.42], [5.956, 0.726, 11.877], [3.855, 6.494, 12.333], [10.07, 0.233, 13.449], [0.298, 7.532, 16.331], [2.749, 4.428, 13.989], [6.259, 8.593, 11.938], [5.94, 5.279, 20.35], [5.254, 9.519, 15.344], [4.794, 1.64, 16.447], [4.62, 8.087, 13.639], [2.842, 8.642, 14.785], [10.388, 4.473, 15.256], [9.272, 0.125, 15.021], [7.99, 2.388, 12.542]]}, "structure_after_r2SCAN": {"cell_angstrom": [10.5, 10.5, 29.0], "elements": "Si O Si Si Si O O O O Si O O Si O O O O O Si O O Si O O Si Si O Si O Si O O O O Si O O Si O Si O O O Si Si O Si Si Si O Si O O O Si O O O O O O O O Si O O O O O Si O O Hf O Hf O O O O O O Hf O O O Hf Hf O Hf O O Hf Hf Hf O O Hf O Hf O O Hf Hf Hf O Hf O O O Hf O O Hf Hf Hf O O O O O O Hf O O Hf O O O O O O O O O O Hf O O Hf Hf O O O O Gd O O O Gd Gd O O O O O Gd Gd O O O O Gd O V V O", "tags": "0000100111000100000111001101100111011011100001101100001110011011110010002212121222122121222221112111211221222211221221211221112222211111121111111111111111111111111111", "positions_angstrom": [[8.664, 9.329, 6.015], [10.185, 8.838, 5.954], [7.684, 6.596, 5.868], [7.259, 2.282, 8.294], [7.506, 7.588, 11.503], [2.057, 10.131, 5.936], [5.978, 1.662, 7.5], [2.509, 5.327, 10.372], [1.001, 2.828, 17.743], [2.864, 2.42, 8.808], [9.453, 3.037, 5.022], [3.985, 9.291, 7.412], [4.941, 5.082, 6.041], [9.857, 10.144, 9.195], [10.035, 4.465, 7.27], [1.264, 8.725, 8.0], [8.048, 9.364, 7.535], [1.68, 3.224, 8.068], [7.469, 8.053, 8.335], [3.949, 9.607, 12.282], [3.694, 7.48, 9.636], [10.49, 7.673, 11.871], [6.226, 5.941, 5.525], [8.746, 0.332, 5.405], [5.294, 4.385, 8.958], [3.806, 6.223, 10.701], [8.416, 2.32, 7.179], [9.137, 0.673, 10.198], [4.25, 3.175, 8.972], [5.539, 1.998, 5.955], [4.389, 0.881, 5.684], [0.402, 6.113, 11.985], [0.275, 7.946, 10.292], [7.954, 1.499, 9.503], [3.386, 0.126, 6.726], [2.471, 2.091, 10.327], [0.231, 4.741, 9.685], [2.026, 5.938, 5.889], [8.39, 0.002, 11.456], [5.223, 9.872, 11.356], [6.779, 3.727, 8.878], [6.88, 1.986, 5.032], [7.811, 8.13, 5.267], [4.512, 8.522, 8.713], [0.859, 4.606, 8.184], [10.42, 1.539, 10.813], [1.523, 1.027, 11.027], [1.22, 8.806, 6.378], [1.08, 4.987, 11.047], [5.104, 5.329, 10.253], [9.922, 4.499, 5.642], [8.8, 5.603, 5.246], [1.813, 5.718, 7.49], [5.887, 7.891, 8.194], [7.426, 0.883, 12.458], [1.286, 3.815, 12.134], [7.008, 6.202, 12.106], [4.932, 5.23, 7.645], [3.539, 5.602, 5.423], [1.707, 10.117, 10.262], [1.745, 1.034, 12.615], [0.9, 5.006, 5.125], [4.972, 9.728, 9.773], [0.672, 9.21, 9.405], [7.801, 7.872, 9.906], [8.931, 7.908, 12.229], [4.967, 3.49, 5.731], [1.839, 7.519, 5.636], [8.866, 8.611, 19.026], [8.409, 1.913, 5.608], [7.998, 6.759, 7.483], [3.024, 1.074, 7.969], [6.153, 5.317, 22.282], [7.265, 3.567, 21.991], [9.749, 6.947, 19.775], [9.986, 10.564, 21.794], [6.629, 2.504, 15.002], [7.595, 1.818, 23.805], [6.086, 4.076, 17.77], [4.786, 1.814, 23.757], [9.985, 3.56, 21.789], [3.489, 10.564, 23.38], [2.337, 0.706, 15.603], [2.017, 10.563, 21.988], [7.266, 0.069, 21.992], [4.859, 10.468, 19.549], [0.901, 1.814, 22.27], [6.611, 5.216, 15.434], [0.903, 8.814, 22.273], [2.345, 8.815, 23.803], [2.344, 1.817, 23.796], [8.741, 3.564, 23.378], [0.903, 5.313, 22.271], [3.529, 9.876, 16.439], [3.305, 0.489, 18.237], [8.403, 5.744, 19.018], [6.154, 8.818, 22.28], [3.464, 3.295, 18.785], [5.256, 3.684, 15.866], [0.892, 8.536, 12.858], [4.737, 0.067, 21.797], [1.466, 10.041, 14.001], [7.492, 5.653, 17.278], [8.74, 10.566, 23.38], [7.597, 5.315, 23.807], [6.314, 0.68, 15.771], [10.039, 1.815, 23.75], [4.787, 5.316, 23.756], [2.015, 7.064, 21.989], [6.151, 1.817, 22.28], [5.793, 1.739, 20.036], [6.122, 7.124, 17.938], [3.489, 7.063, 23.381], [3.487, 3.564, 23.38], [5.038, 7.113, 19.687], [9.984, 7.063, 21.79], [4.787, 8.814, 23.753], [5.777, 10.171, 17.722], [2.344, 5.314, 23.802], [9.189, 4.456, 13.872], [6.179, 8.879, 20.002], [8.743, 7.064, 23.381], [7.597, 8.82, 23.807], [0.065, 9.69, 15.541], [5.208, 3.566, 19.554], [0.902, 3.312, 14.801], [4.736, 7.065, 21.796], [10.039, 5.312, 23.746], [4.736, 3.564, 21.798], [2.016, 3.566, 21.985], [10.039, 8.81, 23.749], [3.734, 8.785, 19.716], [0.849, 5.933, 14.964], [0.742, 8.553, 20.188], [8.018, 10.205, 16.418], [7.38, 8.765, 17.88], [8.331, 7.45, 16.592], [7.265, 7.068, 21.997], [2.664, 2.178, 17.139], [2.106, 7.935, 19.006], [9.386, 4.851, 16.606], [0.665, 5.467, 20.256], [3.334, 6.301, 18.983], [0.573, 6.752, 18.129], [6.904, 4.356, 13.332], [4.721, 4.153, 13.906], [2.134, 8.655, 17.192], [7.486, 0.209, 13.969], [10.18, 2.494, 13.045], [1.637, 4.702, 18.578], [3.201, 3.955, 16.1], [9.349, 1.829, 15.38], [5.936, 0.767, 11.809], [3.742, 6.498, 12.292], [10.008, 0.301, 13.471], [0.054, 7.61, 16.247], [2.628, 4.608, 13.926], [6.273, 8.656, 11.896], [5.83, 5.346, 20.201], [5.181, 9.649, 15.197], [4.69, 1.713, 16.397], [4.599, 8.1, 13.62], [2.819, 8.734, 14.756], [10.268, 4.571, 15.186], [9.178, 0.244, 15.042], [7.954, 2.412, 12.456]]}, "run_times": ["melt and quench of 2 cells with the learned potential PET-MAD, 64 runs (166 atoms): 2,123 to 7,068 s each on 4 vCPUs (AMD EPYC, Intel Xeon).", "r²SCAN relaxation in VASP, 128 runs (166 atoms): 1,186 to 7,533 s each on 16 vCPUs (AMD EPYC, Intel Xeon).", "HSE06 single point in VASP, 4 runs (166 atoms): 1,596 to 2,105 s each on 16 vCPUs (AMD EPYC)."]}